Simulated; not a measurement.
{"property": "energy of a planar fault", "host": "Al", "host_structure": "fcc", "fault": "inclusion of four hexagonally stacked layers on (1 1 1)", "series": ["The inclusion of four hexagonally stacked layers on (1 1 1) in fcc crystals", "Planar faults in fcc Al"], "definition": "The energy is the excess over the perfect crystal, for each unit of the fault's area. The energy is the whole inclusion's, with both its faces.", "method": "r²SCAN, with plane waves and PAW, in a periodic cell of 13 atoms with no vacuum, and one fault in its 30 Å. The stacking defines the structure, so none was searched for. The atoms and the cell relaxed along the normal, keeping the threefold symmetry. The plane waves faded out smoothly about a cutoff of 300 eV, with Gaussian smearing of 0.2 eV, and energies are taken to zero width. The k-mesh was 39×39×4, shifted off Γ. The DFT code's search for lower electronic states ran on each final structure, and included magnetic ones. PBEsol, RPBE and LDA repeated it as single points on r²SCAN's structures, at 300, 300 and 300 eV. The structures were scaled by 1.005 for PBEsol, 1.018 for RPBE and 0.997 for LDA, which brings the pure host to that functional's own volume. There is no spin–orbit coupling, and no vibration or temperature. Neighbours are listed out to 3.45 Å, or to 1.22 times the nearest one's distance if that is more.", "known_errors": "Against measured intrinsic faults in eight fcc metals, three of them from compilations, the median error was 7% (11 mJ/m²) in r²SCAN, 9% in PBEsol and 21% in RPBE. Other stackings weren't checked, nor any hcp metal but Co. Cells half as long again moved 14 faults' energies by 1.2 mJ/m² (0.5%) on average, and at most by 9 (2.5%). A metal's expansion is an estimate, corrected by its leftover stress and a guessed stiffness, and can differ by 0.05 Å from its relaxed structure's.", "fault_energy_mJ_per_m2": {"r2SCAN": 352, "PBEsol": 284, "RPBE": 267, "LDA": 298}, "agreement": "The methods agree on the sign. They span 85, or 28% of their mean size.", "at_the_fault_r2SCAN": {"energy_for_each_cell_of_the_plane_meV": 151.8, "area_of_that_cell_ang2": 6.91, "expansion_along_the_normal_ang": 0.09, "before_relaxing_mJ_per_m2": 357, "layers_by_cubic_or_hexagonal_stacking": "ccccchhhhcccc", "nearest_inequivalent_atoms": [{"element": "Al", "height_ang": -3.49, "stacking": "hexagonal", "neighbours_ang": "6 Al at 2.825, 3 Al at 2.833, 3 Al at 2.843"}, {"element": "Al", "height_ang": -1.16, "stacking": "hexagonal", "neighbours_ang": "6 Al at 2.825, 6 Al at 2.842"}]}, "perfect_crystal_r2SCAN": {"space_group": "Fm-3m (225)", "unstrained_cell_to_which_the_indices_refer": {"a_ang": 3.995, "b_ang": 3.995, "c_ang": 3.995, "alpha": 90.0, "beta": 90.0, "gamma": 90.0}, "bulk_modulus_at_fixed_shape_and_sites_GPa": 92, "atoms": [{"element": "Al", "neighbours_ang": "12 Al at 2.825"}]}, "structure_r2SCAN": {"space_group": "P-3m1 (164)", "cell_ang": [[2.825, 0.0, 0.0], [1.412, 2.446, 0.0], [0.0, 0.0, 30.078]], "atoms_ang": ["Al 0.000 0.000 -0.043", "Al 2.825 1.631 2.265", "Al 1.412 0.815 4.573", "Al 0.000 0.000 6.882", "Al 2.825 1.631 9.187", "Al 1.412 0.815 11.504", "Al 2.825 1.631 13.833", "Al 1.412 0.815 16.159", "Al 2.825 1.631 18.488", "Al 1.412 0.815 20.805", "Al 0.000 0.000 23.110", "Al 2.825 1.631 25.419", "Al 1.412 0.815 27.727"]}, "run_times": ["r²SCAN relaxation of the perfect crystal, in the DFT code (1 atoms): 9 s on 8 vCPUs (AMD EPYC).", "r²SCAN relaxation of a fault, with single points of it and of the perfect crystal, in the DFT code (13 atoms): 167 s on 16 vCPUs (AMD EPYC 9755).", "PBEsol search for the perfect crystal's volume, in the DFT code (1 atoms): 4 s on 8 vCPUs (AMD EPYC).", "PBEsol single points on r²SCAN's structures, in the DFT code (13 atoms): 77 s on 16 vCPUs (Intel Xeon 6975P-C).", "RPBE search for the perfect crystal's volume, in the DFT code (1 atoms): 5 s on 8 vCPUs (AMD EPYC).", "RPBE single points on r²SCAN's structures, in the DFT code (13 atoms): 66 s on 16 vCPUs (AMD EPYC 9755).", "LDA search for the perfect crystal's volume, in the DFT code (1 atoms): 4 s on 8 vCPUs (AMD EPYC).", "LDA single points on r²SCAN's structures, in the DFT code (13 atoms): 67 s on 16 vCPUs (Intel Xeon 6975P-C)."]}